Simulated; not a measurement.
{"formula": "Ba3Ga2Ge4O14", "space_group": "P321", "property": "effective masses", "method": {"name": "r²SCAN without spin–orbit coupling or phonons, as the bare bands' conductivity masses, averaged over each edge's carriers at 300 K", "program": "The DFT code and BoltzTraP2 26.3.1", "known_error": "We have no test on bands as narrow as its holes', whose masses depend strongly on the functional, and whose real carriers often hop as small polarons, while in our tests the electrons' masses of 12 semiconductors were 8% off HSE06's."}, "notes": ["A carrier's mass is the harmonic mean over directions.", "The distance to the next band is the least at one k-point, among the states within 0.1 eV of the edge.", "Coordinates of k are in the reciprocal axes of the conventional cell.", "The remaining notes are on the crystal's structure and ground state.", "The gap in r²SCAN is typically 20 to 30% too narrow, by our tests."], "structure": {"cell": {"a": 8.617, "c": 5.009}, "sites": [["Ba", "3e", 0.4278, 0, 0], ["Ga", "2d", "1/3", "2/3", 0.5015], ["Ge", "1a", 0, 0, 0], ["Ge", "3f", 0.7559, 0, 0.5], ["O", "2d", "1/3", "2/3", 0.8537], ["O", "6g", 0.0975, 0.2042, 0.7706], ["O", "6g", 0.1649, 0.7177, 0.3532]], "relaxed_in": "r²SCAN", "starting_structure": "a calculated one from the Open Quantum Materials Database"}, "values": {"electron_mass_mₑ": 0.38, "electron_masses_by_direction_mₑ": {"in the ab plane": 0.39, "along c": 0.36}, "electron_density_of_states_mass_mₑ": 0.38, "effective_density_of_conduction_states_at_300_K_per_cm3": 5.8e+18, "conduction_bottom_at": "Γ", "distance_to_the_next_conduction_band_eV": 2.14, "hole_mass_mₑ": 7.0, "hole_masses_by_direction_mₑ": {"in the ab plane": 6.4, "along c": 8.6}, "hole_density_of_states_mass_mₑ": 7.9, "effective_density_of_valence_states_at_300_K_per_cm3": 5.6e+20, "valence_top_at": "near k = (0, 0, 0.37)", "distance_to_the_next_valence_band_eV": 0.0}, "ground_state": {"method": "r²SCAN", "program": "dft", "energy_above_hull_meV_per_atom": 14, "magnetic_order": "none"}, "run_times": {"this_property": ["r²SCAN single point with band energies, 5 runs (23 atoms, 36 k-points): from 13 s (bands at 31 k-points) to 75 s (bands at 320 k-points) on 16 vCPUs (AMD EPYC), summing to 3.3 min.", "BoltzTraP2, band interpolation and Boltzmann transport (23 atoms, 4 bands, 226 irreducible k-points): 4 s on 4 vCPUs (AMD EPYC).", "Together these used 53 vCPU-minutes."]}}